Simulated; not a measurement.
{"series": "Capture at the levels of C_Si–H_i in 4H-SiC", "what_changes": "the charge", "about": "These values are gathered from the members' own records, and the series may have further members that aren't given here. A pair of members is compared in the methods that have both. The methods disagree on it if two put it in opposite orders, each by more than any stated margin, and it's otherwise too close to tell if one is within that margin. Signs are counted likewise. A percentage is null where the mean size is within the margin. Agreement between methods doesn't show that they're right.", "quantities": [{"quantity": "the level above the valence band, in eV", "methods_and_checks": ["DFT, in supercells of 120 to 224 sites, with the screened hybrid HSE06, r²SCAN with 1/ε∞ of exact exchange (DD-r²SCAN), the middle-range hybrid HISS and plain r²SCAN. Each has its own band edges and its own curves, along the line between the two charges' minima. A small v is a vacancy. HSE06's levels passed their lab check, missing 55 measured ones, mostly in Si, Ge and GaN, by 0.13 eV on average (10% of the gap), while HISS's and r²SCAN's failed it. HSE06's differences within a host missed by 0.14 eV, nearly their own mean size, its only three in oxides were about 0.4 eV too shallow, and no gate oxide or silicon nitride was checked."], "members": [{"member": "(+1/0)", "note": "It lies on the hexagonal site of Si. Its own record has further notes.", "HSE06": 1.44, "DD-r²SCAN": 1.5, "HISS": 1.63, "r²SCAN": 1.06}, {"member": "(0/-1)", "note": "It lies on the quasi-cubic site of Si.", "HSE06": 2.61, "DD-r²SCAN": 2.8, "HISS": 2.99, "r²SCAN": 2.23}], "agreement": {"margin": 0.03, "all methods": {"on_each_member's_sign": {"agree": 2, "disagree": 0}, "on_each_pair's_order": {"disagree": 0}}, "DD-r²SCAN against HSE06": {"on_each_member's_sign": {"agree": 2, "disagree": 0}, "on_each_pair's_order": {"disagree": 0}, "mean_difference": 0.125, "mean_absolute_difference_as_percent_of_the_mean_size": 6.2, "mean_absolute_difference_in_changes_between_members_as_percent_of_their_mean_size": 11.1}, "HISS against HSE06": {"on_each_member's_sign": {"agree": 2, "disagree": 0}, "on_each_pair's_order": {"disagree": 0}, "mean_difference": 0.285, "mean_absolute_difference_as_percent_of_the_mean_size": 14.1, "mean_absolute_difference_in_changes_between_members_as_percent_of_their_mean_size": 16.2}, "r²SCAN against HSE06": {"on_each_member's_sign": {"agree": 2, "disagree": 0}, "on_each_pair's_order": {"disagree": 0}, "mean_difference": -0.38, "mean_absolute_difference_as_percent_of_the_mean_size": 18.8, "mean_absolute_difference_in_changes_between_members_as_percent_of_their_mean_size": 0.0}}}, {"quantity": "the mean of the two charges' relaxation energies, in eV", "methods_and_checks": ["DFT, in supercells of 120 to 224 sites, with the screened hybrid HSE06, r²SCAN with 1/ε∞ of exact exchange (DD-r²SCAN), the middle-range hybrid HISS and plain r²SCAN. Each has its own band edges and its own curves, along the line between the two charges' minima. A small v is a vacancy. These missed their lab check: 20 in HSE06, mostly in GaN, were too large by 0.17 eV on average (53% of their mean), as an offset and not a factor, though changes within a host were good to 28%."], "members": [{"member": "(+1/0)", "note": "It lies on the hexagonal site of Si. Its own record has further notes.", "HSE06": 0.34, "DD-r²SCAN": 0.35, "HISS": 0.38, "r²SCAN": 0.32}, {"member": "(0/-1)", "note": "It lies on the quasi-cubic site of Si.", "HSE06": 0.63, "DD-r²SCAN": 0.67, "HISS": 0.74, "r²SCAN": 0.59}], "agreement": {"margin": 0.03, "all methods": {"on_each_member's_sign": {"agree": 2, "disagree": 0}, "on_each_pair's_order": {"disagree": 0}}, "DD-r²SCAN against HSE06": {"on_each_member's_sign": {"agree": 2, "disagree": 0}, "on_each_pair's_order": {"disagree": 0}, "mean_difference": 0.025, "mean_absolute_difference_as_percent_of_the_mean_size": 5.2, "mean_absolute_difference_in_changes_between_members_as_percent_of_their_mean_size": 10.3}, "HISS against HSE06": {"on_each_member's_sign": {"agree": 2, "disagree": 0}, "on_each_pair's_order": {"disagree": 0}, "mean_difference": 0.075, "mean_absolute_difference_as_percent_of_the_mean_size": 15.5, "mean_absolute_difference_in_changes_between_members_as_percent_of_their_mean_size": 24.1}, "r²SCAN against HSE06": {"on_each_member's_sign": {"agree": 2, "disagree": 0}, "on_each_pair's_order": {"disagree": 0}, "mean_difference": -0.03, "mean_absolute_difference_as_percent_of_the_mean_size": 6.2, "mean_absolute_difference_in_changes_between_members_as_percent_of_their_mean_size": 6.9}}}, {"quantity": "the classical barrier to capturing an electron, in eV, where the level is in the gap and the curves give one under 2.5", "methods_and_checks": ["DFT, in supercells of 120 to 224 sites, with the screened hybrid HSE06, r²SCAN with 1/ε∞ of exact exchange (DD-r²SCAN), the middle-range hybrid HISS and plain r²SCAN. Each has its own band edges and its own curves, along the line between the two charges' minima. A small v is a vacancy. These missed their lab check: half of 16 in HSE06 were 0.12 to 2.3 eV where the measured activation energy is under 0.09, so a high one doesn't show that the real capture is slow."], "members": [{"member": "(+1/0)", "note": "It lies on the hexagonal site of Si. Its own record has further notes."}, {"member": "(0/-1)", "note": "It lies on the quasi-cubic site of Si.", "HSE06": 0.02, "DD-r²SCAN": 0.09, "HISS": 0.04, "r²SCAN": 0.01}]}]}